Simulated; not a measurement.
{"formula": "BiMgIn2O6", "space_group": "R3", "property": "relaxed structure and formation energy", "method": {"name": "r²SCAN", "program": "dft", "known_error": "On oxides and halides in our tests, it missed measured formation enthalpies by 0.07 eV per atom and volumes by 1% on average. Its competing phases and elements may have used any of our builds. Put on one zero, their energies agreed within 0.13 meV per atom in nine of ten, but about one magnetic run in fifty ended in another state."}, "notes": ["A learned potential took the relaxation's first steps, and DFT finished it. No distortion of lower symmetry was looked for, except any that an order of spins or orbitals brings, so the crystal may be unstable against one.", "The values with spin–orbit coupling rest on a further run, with no atom moved and the spins started along c. All the others leave it out. In our tests on four compounds of Pb, formation energies lay 0.12 eV per atom below measured enthalpies on average without the coupling, and 0.03 below with it.", "The hull is built from a list of measured and predicted phases of these elements, in the same method. Most of those were relaxed by a learned potential and then loosely by DFT, which in a few left the potential's cell as it was.", "Without spin–orbit coupling, which lowers free atoms of Tl, Pb, Bi and Po, the cohesive energy is too high.", "A label such as In1 counts that element's sites, in the structure's order.", "Our list of phases has no other structure of this formula, so none was compared.", "Its gap is called direct or indirect in the zone of the magnetic cell, which is twice as large as the crystal's primitive cell and folds its bands.", "The gap of an oxide of Zn, Cd, In or tetravalent Sn in r²SCAN is often half the real one.", "r²SCAN can choose the wrong magnetic order, or give one to a crystal that really has none."], "caution": "Some of these results are doubtful; see the notes after them.", "values": {"formation_energy_eV_per_atom": -1.772, "energy_above_hull_meV_per_atom": 82, "cohesive_energy_eV_per_atom": 4.36, "band_gap_eV": 0.13, "gap_is_direct": false, "least_direct_gap_eV": 0.51, "density_g_per_cm3": 7.24, "volume_Å3_per_atom": 12.82, "magnetic_order": "antiferromagnetic", "kind_of_order_is_decided_in_this_method": true, "net_moment_μB_per_formula_unit": 0.0, "formation_energy_with_spin_orbit_eV_per_atom": -1.723, "band_gap_with_spin_orbit_eV": 0.12, "dimensions_of_bonding": 3, "is_polar": true, "nearest_neighbours_Å": {"Mg–O": 2.11, "In–O": 2.13, "Bi–O": 2.21}, "neighbours": {"Bi": "6 O (3 at 2.21 and 3 at 2.31 Å) [BiO₆ octahedron, angles 77 to 106°]", "Mg": "6 O (3 at 2.11 and 3 at 2.19 Å) [MgO₆ octahedron, angles 78 to 104°]", "In1": "6 O (3 at 2.13 and 3 at 2.26 Å) [InO₆ octahedron, angles 75 to 106°]", "In2": "6 O (3 at 2.13 and 3 at 2.25 Å) [InO₆ octahedron, angles 80 to 104°]", "O1": "2 In at 2.13 and 2.26 Å, 1 Mg at 2.19 Å and 1 Bi at 2.21 Å", "O2": "1 Mg at 2.11 Å, 2 In at 2.13 and 2.25 Å and 1 Bi at 2.31 Å"}, "shortest_distances_of_other_pairs_Å": {"Bi–In": 3.11, "Mg–In": 3.13, "In–In": 3.96, "Bi–Mg": 3.97}, "lowest_mixture_of_other_formulas": [{"formula": "In2O3", "space_group": "Ia-3", "share_of_atoms": 0.375, "formation_energy_eV_per_atom": -1.851, "structure_is_from": "the Materials Project"}, {"formula": "Bi3InO7", "space_group": "Ima2", "share_of_atoms": 0.275, "formation_energy_eV_per_atom": -1.325, "structure_is_from": "our own calculations"}, {"formula": "BiMg2InO6", "space_group": "R3", "share_of_atoms": 0.25, "formation_energy_eV_per_atom": -1.994, "structure_is_from": "Alexandria"}, {"formula": "MgO", "space_group": "Fm-3m", "share_of_atoms": 0.1, "formation_energy_eV_per_atom": -2.973, "structure_is_from": "the Materials Project"}], "energy_above_that_mixture_meV_per_atom": 82}, "structure": {"cell": {"a": 5.525, "c": 14.548}, "sites": [["Bi", "3a", 0, 0, 0], ["Mg", "3a", 0, 0, 0.4959], ["In", "3a", 0, 0, 0.2808], ["In", "3a", 0, 0, 0.7862], ["O", "9b", 0.0132, 0.2927, 0.392], ["O", "9b", 0.0357, 0.6729, 0.5567]], "relaxed_in": "r²SCAN", "before_relaxation": {"source": "a calculated one from the Alexandria database", "space_group": "R3", "cell": {"a": 5.592, "c": 14.776}, "sites": [["Bi", "3a", 0, 0, 0], ["Mg", "3a", 0, 0, 0.4974], ["In", "3a", 0, 0, 0.2826], ["In", "3a", 0, 0, 0.7871], ["O", "9b", 0.0104, 0.2915, 0.394], ["O", "9b", 0.0356, 0.6736, 0.5581]]}}, "notes_on_the_results": {"notes": ["Through its 6 O, Bi shares a face with 1 In, edges with 3 In, and corners with 6 Mg and 3 In. Through its 6 O, Mg shares a face with 1 In, edges with 3 In, and corners with 6 Bi and 3 In. Through its 6 O, In1 shares a face with 1 Mg, edges with 3 Bi, and corners with 3 Mg and 6 In (In–O–In 129 to 135°). Through its 6 O, In2 shares a face with 1 Bi, edges with 3 Mg, and corners with 3 Bi and 6 In (In–O–In 129 to 135°).", "The formation energy is relative to rhombohedral Bi, hcp Mg, tetragonal In and O₂ molecules.", "Spin–orbit coupling changes the gap by at most a third, and on average narrows the direct gaps by under a third of the least one, so the bands are taken not to be inverted by it.", "By the formula's charges, its Bi has a partly filled s shell, so in the real crystal those ions may split into two valences, and have no moments. In our tests the lowest forms of BaBiO₃, SrBiO₃ and BiO₂ had two Bi sites and no moments."]}, "run_times": {"relaxation_and_ground_state": ["The learned potential PET-MAD, first guess at the structure, which DFT may not use (10 atoms): 13 s on 4 vCPUs (AMD EPYC).", "r²SCAN single point, 4 runs (10 atoms): from 9 s (4×4×4 k-mesh, spin-polarised) to 16 s (200 k-points, spin-polarised, light settings) on 4 vCPUs (AMD EPYC), summing to 48 s.", "r²SCAN single point, 8 runs (spin-polarised): from 8 s (20 atoms, 81 k-points, light settings) to 20 s (20 atoms, 392 k-points) on 16 vCPUs (AMD EPYC), summing to 1.9 min.", "r²SCAN relaxation (10 atoms, 7×7×7 k-mesh, spin-polarised, 5 steps): 14 s on 16 vCPUs (AMD EPYC).", "r²SCAN single point with band energies, 5 runs (20 atoms, spin-polarised): from 9 s (49 k-points, bands at 9 k-points) to 46 s (392 k-points, bands at 42 k-points) on 16 vCPUs (AMD EPYC), summing to 2.7 min.", "r²SCAN+SOC single point with band energies, 2 runs (20 atoms, 49 k-points): 19 s (bands at 9 k-points) and 24 s (with a search for the band edges over many further k-points) on 16 vCPUs (AMD EPYC).", "Together these used 93 vCPU-minutes."]}}